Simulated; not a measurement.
{"formula": "SrRh6Sb4", "space_group": "P-6m2", "property": "optical response and colour of a metal", "method": {"name": "r²SCAN", "program": "dft", "known_error": "In our tests on 21 metals, its reflectance near 633 nm missed the measured one by 4 percentage points in the median, but by 19 to 28 in copper, TiN and AuAl₂, and in an earlier test by 38 in VN."}, "notes": ["The spectrum is that of independent particles, without local fields or spin–orbit coupling. The free electrons' damping isn't calculated, but taken as 0.1 eV. The transitions between bands are smeared by 0.1 eV, and their lifetimes, which would smooth peaks and dips, are left out.", "A reflectance is a flat surface's at normal incidence, and the colour is that of its mirror reflection in daylight. They and ε are means over polarisations. The film is free-standing and has that mean ε, and the sunlight is AM1.5G. The sphere is far smaller than the wavelength, and a value for a range is a mean over photon energy. The dip is the lowest clear local minimum from 390 to 750 nm, and its place is only rough.", "The lowest plasmon is taken as the first energy at which ε₁ rises through zero with an ε₂ under 2, or under 5 if that zero is sharp. The strongest peak of energy loss can lie far higher. Over 8 eV ε₁ often grazes zero, so the plasmon can be many eV wide, and another zero could have counted. Its energy hasn't been tested against measurement."], "values": {"unscreened_plasma_energy_of_free_electrons_eV": 3.01, "least_unscreened_plasma_energy_over_polarisations_eV": 2.93, "polarisation_of_plasmon_and_onset": "none, as they are those of the mean ε", "lowest_plasmon_eV": 17.77, "interband_onset_eV": null, "reflectance_percent": {"450 nm": 46, "550 nm": 54, "633 nm": 51, "650 nm": 50}, "permittivity_at_633_nm": {"ε1": 5.9, "ε2": 21}, "dip_in_reflectance": {"wavelength_nm": 670, "reflectance_percent": 49}, "interband_ε2": {"0.5 eV": 35, "0.75 eV": 29, "1 eV": 23, "1.25 eV": 25, "1.5 eV": 24, "2 eV": 21, "3 eV": 12, "5 eV": 7.3}, "colour_CIELAB": {"L*": 78, "a*": -5, "b*": 6, "C*": 7}, "sunlight_absorbed_by_an_opaque_piece_percent": 47, "daylight_through_a_10_nm_film_percent": 22, "width_of_hyperbolic_range_eV": 0.0, "absorption_of_a_small_sphere_in_water_um2_per_um3": {"400 to 700 nm": 16, "700 to 1350 nm": 5.0}, "mean_interband_ε2_from_800_to_2500_nm": 26}, "structure": {"cell": {"a": 7.605, "c": 4.048}, "sites": [["Sr", "1a", 0, 0, 0], ["Rh", "3j", 0.5355, 0.4645, 0], ["Rh", "3k", 0.2037, 0.7963, 0.5], ["Sb", "1c", "1/3", "2/3", 0], ["Sb", "3k", 0.8088, 0.1912, 0.5]], "relaxed_in": "r²SCAN", "starting_structure": "a calculated one, made by putting other elements into a structure from the Materials Project or the Crystallography Open Database and relaxing it with the learned potential PET-OMat"}, "ground_state": {"method": "r²SCAN", "program": "dft", "energy_above_hull_meV_per_atom": 0, "magnetic_order": "none"}, "notes_on_the_results": {"notes": ["The free electrons' plasma energy is 3.01 eV (2.9 across c and 3.2 along c). The mean ε₁ first rises through zero at 0.62 eV, but with an ε₂ of 35 that is too damped to count as a plasmon. The lowest zero that is sharp, or has little loss, is the plasmon at 17.77 eV.", "The mean ε₂ of the transitions between bands is already over 1 at 0.3 eV, the lowest energy that is looked at, so no onset is given. A clear window, in which it stays under 1 just above the plasmon, is looked for only where the plasmon lies under 5 eV.", "At 633 nm, depending on the polarisation, it reflects 50% across c and 53% along c, a contrast of 3 points.", "The absorption of a small sphere of it in water has no strong, clear peak between 0.5 and 5 eV, but rises to 56 μm² per μm³ by 5 eV. The sphere's plasmon needs ε₁ near −3.5 and a small ε₂.", "From 6.54 eV to 7.24 eV, ε₁ is negative for one polarisation and positive for another, and that is the widest of several such stretches. But to count as hyperbolic it has to be larger in size than ε₂ in both, and no such range is 0.05 eV wide. Within that stretch it comes nearest at 6.69 eV, where ε is 0.68 + 6.6i across c and −0.68 + 6.5i along c."]}, "run_times": {"this_property": ["r²SCAN single point with independent-particle optics (11 atoms, 396 k-points, 183 bands, k·p interpolation between the k-points): 1.9 min on 4 vCPUs (AMD EPYC)."]}}